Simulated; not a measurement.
{"formula": "K2Be2AmF8", "space_group": "R-3m", "property": "relaxed structure and formation energy", "method": {"name": "r²SCAN", "program": "dft", "known_error": "On compounds of Pa to Cm in our tests, with or without rVV10, it missed over 50 measured formation enthalpies by 0.07 to 0.08 eV per atom and 147 volumes by 2.2% on average."}, "notes": ["DFT took every step of the relaxation. No distortion of lower symmetry was looked for, except any that an order of spins or orbitals brings, so the crystal may be unstable against one.", "The values with spin–orbit coupling rest on a further run, with no atom moved and the spins started along c. All the others leave it out. With Pa to Cm we haven't tested the coupling's effect on the formation energy against measurement, and it can differ much between functionals and between programs.", "The hull is built from a list of measured and predicted phases of these elements, in the same method. Most of those were relaxed by a learned potential and then loosely by DFT, which in a few left the potential's cell as it was.", "In our tests the cohesive energies of Th to Cm missed by up to 1 eV per atom.", "The density takes Am's mass number as 243.", "A label such as F1 counts that element's sites, in the structure's order.", "Our list of phases has no other structure of this formula, so none was compared.", "Nearly all the compounds of Am from which the hull is built are copies of like elements' compounds, so a missing competing phase is likelier than usual.", "In our tests against measurement, r²SCAN bound trivalent americium too weakly, by about 0.8 eV for each Am atom, and tetravalent by 0.4. So it can make americium divalent where it really isn't.", "Americium has no stable isotope, so this crystal is radioactive.", "Its two gaps alone don't show whether spin–orbit coupling has inverted the bands.", "With spin–orbit coupling a gap in r²SCAN is usually too narrow, unless the bands are inverted, so it needn't be nearer the real one than the gap without.", "r²SCAN can choose the wrong magnetic order, or give one to a crystal that really has none."], "caution": "Some of these results are doubtful; see the notes after them.", "structure": {"cell": {"a": 5.393, "c": 20.58}, "sites": [["K", "6c", 0, 0, 0.2025], ["Be", "6c", 0, 0, 0.4042], ["Am", "3a", 0, 0, 0], ["F", "6c", 0, 0, 0.329], ["F", "18h", 0.1566, 0.8434, 0.5711]], "relaxed_in": "r²SCAN", "before_relaxation": {"source": "a guess, made by putting other elements into another crystal's structure, with its cell estimated from like compounds, by learned potentials and a fit to DFT's volumes", "space_group": "R-3m", "cell": {"a": 5.354, "c": 20.277}, "sites": [["K", "6c", 0, 0, 0.2024], ["Be", "6c", 0, 0, 0.4037], ["Am", "3a", 0, 0, 0], ["F", "6c", 0, 0, 0.3278], ["F", "18h", 0.1582, 0.8418, 0.5717]]}}, "values": {"formation_energy_eV_per_atom": -3.486, "energy_above_hull_meV_per_atom": 0, "cohesive_energy_eV_per_atom": 4.92, "band_gap_eV": 0.86, "gap_is_direct": false, "least_direct_gap_eV": 0.88, "density_g_per_cm3": 4.72, "volume_Å3_per_atom": 13.29, "magnetic_order": "ferromagnetic", "kind_of_order_is_decided_in_this_method": false, "net_moment_μB_per_formula_unit": 7.0, "formation_energy_with_spin_orbit_eV_per_atom": -3.462, "band_gap_with_spin_orbit_eV": 0.35, "dimensions_of_bonding": 3, "is_polar": false, "nearest_neighbours_Å": {"Be–F": 1.55, "Am–F": 2.57, "K–F": 2.6}, "neighbours": {"K": "10 F (1 at 2.60, 3 at 2.75 and 6 at 2.79 Å)", "Be": "4 F at 1.55 Å [BeF₄ tetrahedron]", "Am": "12 F (6 at 2.57 and 6 at 3.11 Å)", "F1": "1 Be at 1.55 Å, 1 K at 2.60 Å and 3 Am at 3.11 Å", "F2": "1 Be at 1.55 Å, 1 Am at 2.57 Å and 3 K (1 at 2.75 and 2 at 2.79 Å)"}, "shortest_distances_of_other_pairs_Å": {"K–Be": 3.35, "Be–Am": 3.44, "K–K": 3.45, "Be–Be": 3.94}, "lowest_mixture_of_other_formulas": [{"formula": "K2BeF4", "space_group": "Pnma", "share_of_atoms": 0.538, "formation_energy_eV_per_atom": -3.322, "structure_is_from": "the Materials Project"}, {"formula": "BeAmF4", "space_group": "P2_1/c", "share_of_atoms": 0.462, "formation_energy_eV_per_atom": -3.676, "structure_is_by_analogy": true}], "energy_above_that_mixture_meV_per_atom": 0}, "notes_on_the_results": {"notes": ["The lowest orders that were compared lie within 1 meV per magnetic atom of each other, so in this method the crystal would order only below about 10 K, if at all, unless other pairs of spins couple more strongly.", "Through its 4 F, Be shares edges with 3 Am. Through its 12 F, Am shares edges with 6 Be and 6 Am. That count leaves out K.", "The formation energy is relative to bcc K, hcp Be, distorted double hcp Am (antiferromagnetic in r²SCAN, unlike the real metal) and F₂ molecules.", "The relaxed crystal is itself among the listed phases, one built by analogy with a form of K₂SrBe₂F₈.", "The magnetic order is undecided, since the lowest states are too close to rank with confidence.", "The gap depends on the order: in r²SCAN and on the same k-points, another state, with opposed spins and no net moment, has a gap that is 0.15 eV wider.", "The band gap is indirect, from the zone-boundary point k = (0.5, 0, 0.5) to Γ. Both edges of the gap belong to the majority spin. The least direct gap within one spin lies at Γ. r²SCAN puts the filled 5f levels of americium too high and the empty ones too low, so the real gap may be much wider than r²SCAN's, as it was by 1.5 to 2 eV in our tests of three dioxides. Here k is in the reciprocal axes of the conventional cell."]}, "run_times": {"relaxation_and_ground_state": ["r²SCAN single point, 5 runs (13 atoms, spin-polarised): from 29 s (128 k-points, light settings) to 63 s (245 k-points) on 4 vCPUs (Intel Xeon), summing to 4.0 min.", "r²SCAN single point, 4 runs (26 atoms, spin-polarised): from 13 s (64 k-points, light settings) to 27 s (121 k-points) on 16 vCPUs, summing to 84 s.", "r²SCAN relaxation (13 atoms, 128 k-points, spin-polarised, 8 steps): 46 s on 16 vCPUs (Intel Xeon).", "r²SCAN single point with band energies, 2 runs (13 atoms, 242 k-points, spin-polarised): 18 s (bands at 91 k-points) and 25 s (bands at 19 k-points) on 16 vCPUs (Intel Xeon).", "r²SCAN single point with band energies (13 atoms, 108 k-points, bands at 13 k-points, spin-polarised): 41 s on 4 vCPUs (Intel Xeon).", "r²SCAN+SOC single point with band energies, 2 runs (13 atoms, 108 k-points): 69 s (bands at 13 k-points) and 2.5 min (with a search for the band edges over many further k-points) on 16 vCPUs (Intel Xeon).", "Together these used 2.1 vCPU-hours."]}}